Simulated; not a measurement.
{"property": "formation energy and charge levels of a defect in a 2D semiconductor or insulator", "host": "monolayer WS₂ (2H) under 4% biaxial tension", "formula": "WS2", "defect": "an adatom of Na", "symbol": "Na_ad", "series": ["Adatoms on monolayer WS₂ under 4% biaxial tension, with what is put in changing", "Na_ad in monolayer WS₂, with the biaxial strain changing"], "method": "Plane-wave PAW DFT in our DFT code, on a free-standing monolayer that repeats only in its plane, with no symmetry and no vibrations. r²SCAN+rVV10 made 74 rough relaxations in a cell of 48 sites at one k-point, from different sites, remade bonds, random moves and net spins, and from the lowest neutral shapes among 120 relaxations in a learned potential. The search had no starts from the learned potential PET-MAD. In 3,051 other cases its starts gave a neutral form over 0.1 eV (4% of a typical gap) below the other first starts' in 1.0%, and such a form of another defect in 2.4%. That test covered only neutral states. r²SCAN+rVV10 relaxed the lowest few at each charge in the main cell of 108 sites at Γ, and HSE06, which has no dispersion here, relaxed the lowest few of those, and each charge's shape at the next. r²SCAN+rVV10 also tried HSE06's lowest. rev-vdW-DF2 relaxed only r²SCAN+rVV10's lowest, or failing that HSE06's. Each of these three functionals has its own lattice, which is strained and held. Forces were brought under 0.025 eV/Å. The charges from −2 to +2 were tried. The screened hybrid is a single point on HSE06's structure. It is r²SCAN with a share of exact exchange that follows the sheet's calculated screening, from 6% at short range to 100% at long range. Spin–orbit coupling is only in the values that name it, which are single points with any moment along the normal. Each listed charge's lowest state in the main cell was tested by our DFT code's search for lower electronic states. A charged cell is corrected to a lone defect by our own form of the dielectric-slab correction (after Komsa and others, Phys. Rev. X 4, 031044), with r²SCAN+rVV10's static polarisabilities and the far atoms' potentials.", "lab_check_and_known_error": "This kind missed its lab check for levels, sites and ionisation energies, and passed it for the type of doping. The levels were measured by tunnelling in Mo and W dichalcogenides on substrates, while these sheets are free, and are themselves uncertain by 0.1 to 0.35 eV. With spin–orbit shifts added, HSE06's one-electron levels missed 21 measured depths by 0.30 eV on average (14% of the gap, against a mark of 10%), mostly by being shallower, and ordered 87% of clearly different pairs rightly. Its charge transition levels missed 12 by 0.29 eV (15%), the screened hybrid's by 0.27 (14%), and both ordered only 55% rightly. HSE06 had the measured type of doping in 24 of 26 cases, and the site, shape or spin in 10 of 14, some of them measured on thicker crystals, and two hosts' ionisation energies missed by 3% on average. Before doubtful measurements were set aside those were 25 of 29, 10 of 15 and, for three hosts, 6%. No formation energy was checked against a measurement. In r²SCAN+rVV10, and mostly in Mo and W dichalcogenides, a cell about twice as large moved formation energies and levels by 0.02 eV on average (under 1% of the mean energy or gap), though a shallow carrier's can move by 0.2. In that functional VASP repeated 49 formation energies to 0.02 eV on average (0.7% of their mean size), and 99 levels to under 0.01 eV (0.3% of the gap). In 59 cases from across this kind, a search with three times the starts found an HSE06 state that was over 0.1 eV lower (4% of a typical gap) at 10 of 195 charges, by up to 0.85 eV, though at none in a Mo or W dichalcogenide.", "definitions": "A defect counts as named while its guests stay near their sites and no other atom leaves its own by most of a bond. Other defects of the same atoms, such as swaps, weren't searched in full. Charge transition levels are thermodynamic, between the lowest shapes and spins found at each charge, and include the weakly screened energy of charging a sheet in vacuum. Of the band gaps, only the screened hybrid's and G₀W₀'s have that energy too, so a level just beyond another method's edge (a negative depth) can be inside a free sheet's gap. The screened hybrid's depths can be a few tenths of an eV too large, as its gap is mostly wider than G₀W₀'s and lacks spin–orbit coupling. A substrate or a dielectric would narrow the gap, and make donors and acceptors shallower. A carrier spreads over the cell if its mean weight on the outer half of the atoms is over 60% of that on all. A charge that is only such a carrier isn't counted, and a method that doesn't hold a charge has no value for its levels. A defect that is positive at mid-gap acts as a donor, and one that is negative as an acceptor, while a neutral one may still be a deep trap. There two charges are given where a level lies within 0.1 eV, and a neutral defect's spread carrier counts as given up. The screening length is 2π times the in-plane polarisability. One-electron levels are Kohn–Sham eigenvalues above that method's valence band, aligned by the far atoms with no charge correction. They're among the ten bands on either side of the last filled one, less those that spread over the cell. Without spin or spin–orbit coupling each holds two electrons. HSE06's solid reservoirs have r²SCAN+rVV10's cells, which are scaled to its own minimum unless they hold layers, chains or molecules. In a limit that is rich in one of the host's elements, the monolayer sets the other's, and no further compound is considered. A method in which the monolayer is unstable against its elements has no such limits. Heights count from the bent sheet, and nearest atoms are in Å from the defect's middle, with z along the normal. Moments are Hirshfeld's. A small v is a vacancy.", "notes": ["At the charge +2, r²SCAN+rVV10 didn't hold a further hole at the defect.", "At the charge -1, r²SCAN+rVV10 didn't hold a further electron at the defect.", "At the charge -2, r²SCAN+rVV10 didn't hold a further electron at the defect."], "host_values": {"lattice_constants_Å": {"HSE06": [3.285], "r²SCAN+rVV10": [3.297], "rev-vdW-DF2": [3.3]}, "bonds_in_HSE06_Å": {"W–S": [2.43]}, "band_gap_eV": {"HSE06": 1.38, "screened hybrid": 1.91, "r²SCAN+rVV10": 1.02, "rev-vdW-DF2": 1.01, "r²SCAN+rVV10 with spin–orbit coupling": 0.99}, "valence_band_from_the_vacuum_eV": {"HSE06": -5.89, "screened hybrid": -6.17, "r²SCAN+rVV10": -5.69, "rev-vdW-DF2": -5.74, "r²SCAN+rVV10 with spin–orbit coupling": -5.67}, "static_screening_length_in_r²SCAN+rVV10_Å": 41.2, "formation_energy_eV_per_formula_unit": {"HSE06": -2.58, "r²SCAN+rVV10": -2.39, "rev-vdW-DF2": -2.34}}, "formation_energy_when_neutral_eV": {"caution": "Some of these results are doubtful; see the notes after them.", "from bcc Na": {"HSE06": -0.52, "r²SCAN+rVV10": -0.75, "rev-vdW-DF2": -0.57}, "notes_on_the_results": {"caution": ["A carrier spreads over the cell, so this value depends on the cell's size. In r²SCAN+rVV10 it moves by +0.35 eV from Γ to the zone's boundary."]}}, "energy_released_as_the_free_neutral_atom_joins_the_sheet_eV": {"HSE06": 1.57, "r²SCAN+rVV10": 1.88, "rev-vdW-DF2": 1.59}, "charge_with_the_Fermi_level_at_mid_gap": {"HSE06": "+1", "screened hybrid": "+1", "r²SCAN+rVV10": "+1", "rev-vdW-DF2": "+1"}, "charges_stable_within_the_gap": {"HSE06": [1, 0], "screened hybrid": [1, 0]}, "charge_transition_levels": [{"transition": "(+1/0)", "caution": "Some of these results are doubtful; see the notes after them.", "from_the_vacuum_eV": {"HSE06": -4.95, "screened hybrid": -4.97, "r²SCAN+rVV10": -5.05, "rev-vdW-DF2": -5.09, "r²SCAN+rVV10 with spin–orbit coupling": -5.06}, "above_the_valence_band_eV": {"HSE06": 0.94, "screened hybrid": 1.2, "r²SCAN+rVV10": 0.64, "rev-vdW-DF2": 0.65, "r²SCAN+rVV10 with spin–orbit coupling": 0.62}, "below_the_conduction_band_eV": {"HSE06": 0.44, "screened hybrid": 0.71, "r²SCAN+rVV10": 0.38, "rev-vdW-DF2": 0.36, "r²SCAN+rVV10 with spin–orbit coupling": 0.37}, "notes_on_the_results": {"caution": ["A carrier spreads over the cell, so this is a shallow, band-like level whose depth is mostly set by the cell's size, above all in the screened hybrid. In r²SCAN+rVV10 it moves by +0.35 eV from Γ to the zone's boundary."]}}], "agreement_of_the_methods": "HSE06, r²SCAN+rVV10 and rev-vdW-DF2 agree on the sign of the formation energy from the elements, and span 0.23 eV, or 31% of the largest. HSE06, screened hybrid, r²SCAN+rVV10 and rev-vdW-DF2 agree on its charge at mid-gap. From the vacuum, the 4 functionals' (+1/0) levels span 0.14 eV, or 10% of HSE06's gap.", "states": [{"charge": 1, "method": "HSE06", "net_spin_μB": 0, "structure": "One Na lies 2.11 Å beyond the sheet's outer plane of atoms, in line with a site of W along the normal, with 3 S at 2.85 Å and 1 W at 3.63 Å.", "Bader_charges_e": ["Na +0.92"], "one_electron_levels_in_the_gap_eV": {"HSE06": [], "r²SCAN+rVV10 with spin–orbit coupling": []}, "charge_correction_eV": 0.98, "nearest_atoms": ["Na 0.00 0.00 3.64", "S 1.65 -0.95 1.52", "S 0.00 1.91 1.53", "S -1.66 -0.95 1.52", "W 0.00 0.00 0.01"], "next_states_found": [{"higher_by_eV": {"HSE06": 0.03}, "net_spin_μB": 0, "structure": "One Na lies 2.13 Å beyond the sheet's outer plane of atoms, in a hollow, with 3 S at 2.86 Å."}]}, {"charge": 0, "method": "HSE06", "net_spin_μB": 1, "structure": "One Na lies 2.00 Å beyond the sheet's outer plane of atoms, in line with a site of W along the normal, with 3 S at 2.78 Å and 1 W at 3.53 Å.", "largest_moments_μB": ["W 0.10", "W 0.07", "W 0.07", "W 0.07", "W 0.07", "W 0.07", "W 0.07"], "Bader_charges_e": ["Na +0.91"], "electrons_spread_over_the_cell": 1, "one_electron_levels_in_the_gap_eV": {"HSE06": [], "r²SCAN+rVV10 with spin–orbit coupling": []}, "nearest_atoms": ["Na 0.00 0.00 3.52", "S 0.00 1.91 1.51", "S 1.66 -0.96 1.51", "S -1.66 -0.96 1.51", "W 0.00 0.00 0.00"], "next_states_found": [{"higher_by_eV": {"HSE06": 0.03}, "net_spin_μB": 1, "structure": "One Na lies 2.01 Å beyond the sheet's outer plane of atoms, in a hollow, with 3 S at 2.78 Å."}]}], "lowest_neutral_shapes_of_the_search": [{"method": "r²SCAN+rVV10, roughly, in the small cell", "above_the_lowest_eV": 0.0, "net_spin_μB": 1, "structure": "One Na lies 1.96 Å beyond the sheet's outer plane of atoms, in line with a site of W along the normal, with 3 S at 2.76 Å and 1 W at 3.48 Å."}, {"method": "r²SCAN+rVV10, roughly, in the small cell", "above_the_lowest_eV": 0.04, "net_spin_μB": 1, "structure": "One Na lies 1.96 Å beyond the sheet's outer plane of atoms, in a hollow, with 3 S at 2.75 Å."}], "run_times": ["r²SCAN+rVV10 single point in our DFT code (48 atoms): 14 s on 4 vCPUs (AMD EPYC).", "r²SCAN+rVV10 rough relaxations of the search, up to eight in turn, in our DFT code, 14 runs (49 atoms): 90 to 6,241 s each on 4 vCPUs (AMD EPYC 9755).", "relaxations with a learned potential, and not DFT (49 atoms): 4 s on one shared H100.", "r²SCAN+rVV10 single point in our DFT code, 4 runs (108 to 109 atoms): 31 to 156 s each on 16 vCPUs (AMD EPYC, AMD EPYC 9755, Intel Xeon).", "r²SCAN+rVV10 relaxation in our DFT code, 8 runs (109 atoms): 67 to 1,425 s each on 16 vCPUs (AMD EPYC 9755).", "HSE06 single point in our DFT code (108 atoms): 100 s on 16 vCPUs (AMD EPYC).", "HSE06 relaxation in our DFT code, 4 runs (109 atoms): 11 to 21 s each on one H100.", "HSE06 search for a lower electronic state in our DFT code, 4 runs (109 atoms): 38 to 76 s each on one H100.", "r²SCAN+rVV10 search for a lower electronic state in our DFT code, 4 runs (109 atoms): 429 to 1,157 s each on 16 vCPUs (AMD EPYC 9755).", "screened hybrid single point in our DFT code (108 atoms): 735 s on 16 vCPUs (AMD EPYC).", "screened hybrid single point with a search for a lower electronic state in our DFT code, 2 runs (109 atoms): 33 to 214 s each on one H100.", "rev-vdW-DF2 single point in our DFT code (108 atoms): 43 s on 16 vCPUs (Intel Xeon).", "rev-vdW-DF2 relaxation with a search for a lower electronic state in our DFT code, 2 runs (109 atoms): 104 to 276 s each on 16 vCPUs (AMD EPYC 9755).", "r²SCAN+rVV10 spin–orbit single point in our DFT code (108 atoms): 14 s on one H100.", "r²SCAN+rVV10 spin–orbit single point with a search for a lower electronic state in our DFT code, 2 runs (109 atoms): 16 to 70 s each on one H100."]}